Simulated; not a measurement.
{"step": "SiCl4* → SiCl3* + Cl*", "covered_by": "CH2CHCH2*, 6 in the cell, or 3.8 a nm²", "face": "PtSi(011)", "about": "Part of a network of reactions for the thermal atomic layer deposition of PtSi on itself. The slab was cut from the crystal at rev-vdW-DF2's lattice (a = 5.657, b = 3.626, c = 5.967 Å), and is 8.2 Å thick, with its lowest 50% of atoms held and Si outermost. In rev-vdW-DF2 it had the lowest surface energy of 37 endings of 9 low-index faces that aren't polar, each in its smallest cell, at chemical potentials midway between those of the film's equilibria with its two neighbouring solids. In rev-vdW-DF2's tests of this slab with Cl, CO and an adatom, a finer k-mesh than the energies' moved an energy of adsorption by up to 0.02 eV (1.4%), and more held layers by 0.11 eV (9.7%), where the percentages are of those energies' mean size.", "method": "Plane-wave PAW DFT in our DFT code. rev-vdW-DF2 made the structures and vibrations, from starts that learned potentials proposed, and r²SCAN+rVV10, optB88-vdW and RPBE are single points on those structures. optB88-vdW is close kin to rev-vdW-DF2, so their agreement shows little. RPBE has no dispersion, so it binds large fragments too weakly, to the slab and to each other. A star marks what is adsorbed. Energies are electronic, with no zero-point energy unless they say so. PET-MAD ran with D3 dispersion. The slab is Pt48Si48, with its lowest 48 atoms held, in a cell of 1.58 nm² by 27.5 Å, with a dipole correction. Its k-mesh is 2×2 shifted for structures and 2×2 shifted for energies, which are extrapolated from a Gaussian smearing of 0.2 eV. Each energy had a search for lower electronic states. rev-vdW-DF2's also tested for a magnet, and the other methods have spin only where it found one. In a bond or a structure the slab's atoms are marked (s) and the layer's (l), and z is from the slab's highest atom under the layer alone. Atoms count as bonded within 1.22 times the sum of their covalent radii plus 0.1 Å, and hollows of different stacking aren't told apart. Wavenumbers are with the slab held still, so by the reduced mass the stretch of a bond to one of its atoms is too low, by up to about half where that atom is much the lighter. The layer is held still too, so the stretch of a heavy atom's bond to one of its light atoms can be several times too low. The layer's copies are spectators, and whatever the equation names is added to them. Every structure has that same count, which stay whole on the slab but are arranged anew, and its energy is taken against the layer alone, as its own search arranged it, which needn't be the lowest way. What is added can squeeze the spectators into the rest of a small cell, which can cost more than on a wide face at this coverage. Only a metal atom that is added, bare or in a complex, may bond to spectators, and not if one of its ligands is their like. Any other bond to one counts as another species, and so as another step. Whether such a layer would form, or last at a process's temperature, isn't tested here. Each reactant and product is at its lowest found, in a cell of its own with the whole layer. But SiCl4* was sought by landing the free molecule, so a lower form may lie behind a barrier. A path may pass through such a form, and the values still count from the given one.", "the_layer_alone_in_rev-vdW-DF2": {"copies_by_their_bonds": {"C to 1 Si": 4, "C to 1 Pt; C to 1 Si (×2)": 2}}, "search": "The learned potential PET-MAD began 18 scans and 40 guesses with the bonds half made, tried tops in 80 further arrangements of the spectators, and refined the lowest. DFT tried 2 of its lowest paths, and a lower one may exist. Moves between sites, of the spectators too, are taken to be faster than the step.", "known_errors": ["Against 15 barriers of small molecules on Ru, Rh, Ir and NiAl, derived from measurements (three are those of functionals that match molecular beams, one of them RPBE), the mean absolute error was 0.41 eV (46% of the mean size) in rev-vdW-DF2, 0.50 (55%) in r²SCAN+rVV10, 0.35 (39%) in optB88-vdW and 0.16 (18%) in RPBE. On average rev-vdW-DF2 put the 7 from the gas 0.56 eV (77%) too low, the 5 splittings on the surface 0.29 eV (31%) too low and the 3 recombinations 0.28 eV (22%) too high. In rev-vdW-DF2, 29 differences between them of over 0.2 eV (0.87 on average) were 58% off, and 86% had the right sign. So rev-vdW-DF2 missed our pass mark (0.2 eV and 25%, with differences under 50% off and 85% right in sign). RPBE met it. Trends between faces are barely tested. No measured case had a halogen, a precursor or a large ligand, or was on Mo or a silicide.", "That check is of clean faces. Among spectators only two values were checked, water's binding among O on Ru and CO's barrier to burning among O on Rh (with 0.44 of a layer, against the measured 0.5), and the mean absolute error was 0.18 eV (20% of the mean size) in rev-vdW-DF2, 0.33 (37%) in r²SCAN+rVV10, 0.18 (21%) in optB88-vdW and 0.27 (30%) in RPBE. These are too few for a pass.", "A lower arrangement may exist. A fragment that is no step's reactant has seldom had such a start.", "Of 161 random states and tops on covered faces, a search twice as long from another seed found one lower by over 0.1 eV for 29 (18%), by 1.12 eV at most, and only a higher one for 25. It found one for 1 of the 2 that had none.", "In 14 random cases with no spin in the narrower cells, VASP's r²SCAN+rVV10 gave the saddles' heights over their two ends within 0.008 eV of this program's on average (1.0% of their mean size), and 0.04 eV at worst."], "outcome": "The top is a saddle that was converged on DFT's forces, with a negative curvature along its mode. DFT relaxations from its two sides gave the structures before and after it. Those could stop at 0.05 eV/Å, so either may be a shelf and no true minimum.", "top_above_the_reactants_eV": {"covered": {"rev-vdW-DF2": 1.34, "r²SCAN+rVV10": 1.56, "optB88-vdW": 1.22, "RPBE": 0.84, "range": "0.72 eV, 58% of their mean size (0.34 eV without RPBE)"}, "clean": {"rev-vdW-DF2": 0.52, "r²SCAN+rVV10": 0.56, "optB88-vdW": 0.54, "RPBE": 0.79}}, "top_above_the_free_molecule_eV": {"covered": {"rev-vdW-DF2": 0.85, "r²SCAN+rVV10": 1.03, "optB88-vdW": 0.54, "RPBE": 1.18, "range": "0.64 eV, 71% of their mean size (0.49 eV without RPBE)", "signs": "agree"}, "clean": {"rev-vdW-DF2": 0.13, "r²SCAN+rVV10": 0.12, "optB88-vdW": 0.04, "RPBE": 1.03}}, "rates": {"about": "By transition-state theory, at kT/h over the highest in free energy of the top and the two sides, with no tunnelling, diffusion or count of equivalent paths. Where two fragments meet, a constant is per site, and is to be multiplied by both coverages. The adsorbate's atoms vibrate harmonically on a rigid slab, with imaginary modes and those under 50 cm⁻¹ raised to that, which understates the entropy of what is loosely bound. They leave out the layer's own vibrations and the entropy of its arrangements. The products apart have no energy here, so no rise to them is counted.", "°C": [200, 300, 400], "forward": {"rev-vdW-DF2_zero_point_change_to_the_top_eV": -0.05, "rev-vdW-DF2_prefactor_over_the_top_at_300_°C_per_s": "1.3e+13", "log10_rate_constant_per_s": {"rev-vdW-DF2": [-0.6, 1.8, 3.5], "r²SCAN+rVV10": [-3.0, -0.2, 1.9], "optB88-vdW": [0.7, 2.9, 4.5], "RPBE": [4.7, 6.2, 7.3], "range": [7.7, 6.4, 5.4], "range_without_RPBE": [3.7, 3.1, 2.6]}}, "from_the_gas": {"about": "Of an ideal gas that is trapped at every collision, and then either leaves or takes this step, on 15 sites a nm². It assumes a free way to where the path begins, which may be a ready hole in the layer, so the real chance may be orders of magnitude lower.", "collisions_per_site_and_s_at_10_Pa": [6200.0, 5600.0, 5200.0], "log10_chance_per_collision_if_the_way_in_is_free": {"rev-vdW-DF2": [-11.8, -10.1, -8.8], "r²SCAN+rVV10": [-13.8, -11.7, -10.2], "optB88-vdW": [-8.6, -7.4, -6.5], "RPBE": [-15.3, -13.0, -11.3], "range": [6.7, 5.6, 4.8], "range_without_RPBE": [5.2, 4.3, 3.7]}}}, "in_rev-vdW-DF2": {"apart": {"SiCl4*": "it lies clear of the slab", "Cl*": "Cl to 1 Si"}, "along_the_path": {"before": {"eV_against_the_top_on_the_structures_mesh": -0.93, "parting_Si2–Cl3_Å": 2.04, "bonded": "it lies clear of the slab"}, "top": {"eV_against_the_top_on_the_structures_mesh": 0.0, "parting_Si2–Cl3_Å": 2.79, "bonded": "Cl to 1 Si"}, "after": {"eV_against_the_top_on_the_structures_mesh": -0.01, "parting_Si2–Cl3_Å": 3.07, "bonded": "Cl to 1 Si"}}, "at_the_top": {"bonds_to_the_slab_Å": {"Cl3–Si(s)": [2.19]}, "own_bonds_Å": {"Cl1–Si2": 2.11, "Si2–Cl4": 2.09, "Si2–Cl5": 2.1}, "bader_charge_e": -0.82, "bader_charges_e": {"Cl1": -0.71, "Si2": 2.01, "Cl3": -0.7, "Cl4": -0.71, "Cl5": -0.71}, "work_function_eV": {"the_layer_alone": 4.15, "with_it": 5.05}, "moment_of_the_cell_μB": 0.64, "wavenumbers_cm-1": "25i 8 22 28 35 39 95 111 147 147 163 218 388 487 503", "to_the_nearest_spectators_Å": ["Cl3–H(l) 2.81", "Cl3–H(l) 2.93", "Cl3–H(l) 3.07"], "structure_Å": "Cl1 0.00 0.00 5.01; Si2 -2.03 0.50 4.71; Cl3 -2.58 1.14 2.04; Cl4 -2.56 1.79 6.27; Cl5 -3.12 -1.27 4.98; Si(s) -3.06 1.46 -0.07; H(l) 0.17 0.63 1.71; H(l) -5.35 0.20 2.06; H(l) -3.50 3.52 3.77"}}, "notes": ["The top's structure and vibrations were found without spin. Its single point has spin, which lowers it by 0.03 eV in rev-vdW-DF2.", "The two faces' tops are bound in unlike ways, so their difference includes a change of path.", "In RPBE the reactant lies above the free molecule at this structure, so barriers and rates from that state mean little there."], "doubts": ["Some of these results are doubtful; see the notes after them."], "notes_on_the_results": {"doubts": ["Past the top one product has yet to bond to the surface. DFT didn't follow the rest of the way, so the barrier may be too low."]}, "run_times": ["a search for a fragment's layers with the learned potential PET-MAD (208 atoms): 12,442 s on 16 vCPUs (AMD EPYC).", "anneals by molecular dynamics, and relaxations with a learned potential, and not DFT (144 atoms): 141 s on one shared H100.", "relaxations with a learned potential, and not DFT (144 atoms): 2 s on one shared H100.", "rev-vdW-DF2 relaxation of a slab in our DFT code, 4 runs (144 atoms): 504 to 776 s each on 16 vCPUs (AMD EPYC).", "rev-vdW-DF2 single point on a slab in our DFT code, with a search for lower electronic states, 3 runs (144 to 149 atoms): 88 to 923 s each on 16 vCPUs (AMD EPYC, Intel Xeon).", "a search for a fragment's poses with the learned potential PET-MAD (101 atoms): 627 s on 16 vCPUs (Intel Xeon).", "a search for a step's saddles with the learned potential PET-MAD, 2 runs (101 to 149 atoms): 2,055 to 6,930 s each on 16 vCPUs (AMD EPYC, Intel Xeon).", "a search for a fragment's poses among spectators with the learned potential PET-MAD (149 atoms): 721 s on 16 vCPUs (AMD EPYC).", "rev-vdW-DF2 search for a saddle and its ends in our DFT code, with the learned potential PET-MAD choosing the steps (149 atoms): 3,890 s on 16 vCPUs (Intel Xeon).", "r²SCAN+rVV10 single point on a slab in our DFT code, with a search for lower electronic states, 2 runs (144 to 149 atoms): 264 to 1,327 s each on 16 vCPUs (AMD EPYC, Intel Xeon).", "optB88-vdW single point on a slab in our DFT code, with a search for lower electronic states, 2 runs (144 to 149 atoms): 92 to 443 s each on 16 vCPUs (AMD EPYC, Intel Xeon).", "RPBE single point on a slab in our DFT code, with a search for lower electronic states, 2 runs (144 to 149 atoms): 64 to 589 s each on 16 vCPUs (AMD EPYC, Intel Xeon).", "rev-vdW-DF2 force constants of an adsorbate by finite differences in our DFT code (149 atoms): 813 s on 16 vCPUs (Intel Xeon)."]}